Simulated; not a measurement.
{"formula": "Pd8In2P", "space_group": "Immm", "property": "orbital make-up of the electronic states", "method": {"name": "r²SCAN, with Löwdin's projections of the states", "program": "our DFT code", "known_error": "In our tests on 61 crystals, our DFT code and VASP agreed within 0.05 eV on a centre and 1 point on a share nine times in ten, but another choice of orbitals often changes a share by 10 to 60% of itself, and typically moves a centre by 0.1 eV, or by 0.3 for an early metal's d and 0.7 for a metal's p."}, "notes": ["Our DFT code projects the states on free atoms' orbitals, made orthogonal by Löwdin's method, and our own script averages over energy, so counts and shares are approximate.", "A shell's centre is the mean energy of the middle 80% of its filled states, over all its element's atoms, and its marks are the means around their 10% and 90% points. Its count includes its share of the bonds, so a formally empty shell has one too.", "Energies are from the Fermi level, and states are counted down to −12 eV, or −17 for In 5s, In 5p and P 3p. A shell may have gaps between its marks, so its centre is a mean and needn't be a level. Weight in a distant band can pull a mark far out, and the centre too.", "Densities of states are of both spins, and are converged to about 5%, except beside narrow peaks and in dips. Those at the Fermi level are averaged over about 0.1 eV, so beside a steep edge they take in its tail.", "The rest of the states lies in shells that aren't named, such as most elements' outer s, or in no orbital, as between the atoms. Most metals' empty p shells aren't projected on, so their neighbours' counts and shares take in part of that weight.", "These states are calculated without spin–orbit coupling, which would split In 5p."], "structure": {"cell": {"a": 4.519, "b": 5.68, "c": 13.602}, "sites": [["Pd", "4g", 0, 0.2435, 0], ["Pd", "4i", 0, 0, 0.1899], ["Pd", "8l", 0, 0.2447, 0.3711], ["In", "4j", 0.5, 0, 0.3152], ["P", "2b", 0, 0.5, 0.5]], "relaxed_in": "r²SCAN", "starting_structure": "a calculated one from the Alexandria database"}, "values": {"filled_shells": {"Pd 4d": {"electrons_per_atom": 9.3, "centre_eV": -2.85, "lower_mark_eV": -4.9, "upper_mark_eV": -1.2}, "In 5s": {"electrons_per_atom": 1.1, "centre_eV": -6.23, "lower_mark_eV": -7.9, "upper_mark_eV": -1.4}, "In 5p": {"electrons_per_atom": 2.0, "centre_eV": -3.54, "lower_mark_eV": -5.8, "upper_mark_eV": -0.7}, "P 3p": {"electrons_per_atom": 3.4, "centre_eV": -5.17, "lower_mark_eV": -6.5, "upper_mark_eV": -0.9}}, "states_at_the_fermi_level_per_eV_per_atom": 0.37, "mean_states_per_eV_per_atom_in_ranges_from_the_fermi_level": {"−1.5 to 0 eV": 0.86, "−0.3 to 0 eV": 0.36, "0 to 0.3 eV": 0.37, "0 to 1.5 eV": 0.31}, "shares_at_the_fermi_level_percent": {"Pd 4d": 52, "In 5p": 18, "P 3p": 12, "In 5s": 4, "the rest": 15}, "states_at_the_fermi_level_per_eV_per_atom_of_its_element": {"Pd 4d": 0.27, "In 5s": 0.079, "In 5p": 0.37, "P 3p": 0.49}}, "ground_state": {"method": "r²SCAN", "program": "our DFT code", "energy_above_hull_meV_per_atom": 68, "magnetic_order": "none"}, "notes_on_the_results": {"notes": ["Within 1.5 eV of the Fermi level the density of states, per eV and atom and averaged over about 0.1 eV, is highest (2.07) at the lower end of that range. Within 1.5 eV of the Fermi level it is lowest (0.27) at +0.60 eV."]}, "run_times": {"this_property": ["Our DFT code, r²SCAN single point with density of states (11 atoms, 8×8×8 k-mesh, 15×15×15 k-mesh for the density of states): 74 s on 16 vCPUs (Intel Xeon)."]}}